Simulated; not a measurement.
{"formula": "Ag6CoF12", "space_group": "P-1", "property": "orbital make-up of the electronic states", "method": {"name": "r²SCAN+U (U = 2.3 eV on Co), with Löwdin's projections of the states", "program": "our DFT code", "known_error": "In our tests on eleven compounds of Cr to Ni, VASP's U, which acts on other orbitals than our DFT code's, gave the d states 1 to 9 points more of the valence edge, in one made the lowest empty state another band's, and moved the d states' centre up by up to 0.4 eV and the anion's p down by up to 0.6 in the five where those were compared, while another choice of orbitals often changes a share by 10 to 60% of itself."}, "notes": ["Our DFT code projects the states on free atoms' orbitals, made orthogonal by Löwdin's method, and our own script averages over energy, so counts and shares are approximate.", "A shell's centre is the mean energy of the middle 80% of its filled states, over all its element's atoms, and its marks are the means around their 10% and 90% points. Its count includes its share of the bonds, so a formally empty shell has one too.", "What a shell has below the lowest energy that is counted, as in the 2s bands of N, O and F, is left out, so its count can be short.", "Energies are from the Fermi level, and states are counted down to −12 eV. A shell may have gaps between its marks, so its centre is a mean and needn't be a level. Weight in a distant band can pull a mark far out, and the centre too.", "The U lowers the filled states of the shell that it acts on and raises the empty ones, so these figures depend on its size.", "Densities of states are of both spins, and are converged to about 5%, except beside narrow peaks and in dips. Those at the Fermi level are averaged over about 0.1 eV, so beside a steep edge they take in its tail.", "The rest of the states lies in shells that aren't named, such as most elements' outer s, or in no orbital, as between the atoms. Most metals' empty p shells aren't projected on, so their neighbours' counts and shares take in part of that weight.", "The remaining notes are on the crystal's structure and ground state.", "r²SCAN+U can choose the wrong magnetic order, or give one to a crystal that really has none.", "With a U, an order of the d orbitals can distort a crystal far more than it really does."], "caution": "The crystal's structure or ground state is in some doubt; see the notes after the results.", "values": {"filled_shells": {"Ag 4d": {"electrons_per_atom": 9.6, "centre_eV": -2.03, "lower_mark_eV": -4.7, "upper_mark_eV": -0.9}, "Co 3d": {"electrons_per_atom": 6.6, "centre_eV": -5.8, "lower_mark_eV": -7.9, "upper_mark_eV": -2.2}, "F 2p": {"electrons_per_atom": 5.7, "centre_eV": -4.2, "lower_mark_eV": -5.8, "upper_mark_eV": -1.7}}, "states_at_the_fermi_level_per_eV_per_atom": 0.36, "mean_states_per_eV_per_atom_in_ranges_from_the_fermi_level": {"−1.5 to 0 eV": 0.78, "−0.3 to 0 eV": 0.36, "0 to 0.3 eV": 0.35, "0 to 1.5 eV": 0.18}, "shares_at_the_fermi_level_percent": {"Ag 4d": 67, "F 2p": 30, "the rest": 2}, "states_at_the_fermi_level_per_eV_per_atom_of_its_element": {"Ag 4d": 0.77, "Co 3d": 0.027, "F 2p": 0.17}}, "structure": {"cell": {"a": 6.581, "b": 6.588, "c": 6.616, "alpha": 99.61, "beta": 100.1, "gamma": 100.07}, "sites": [["Ag", "2i", 0.1427, 0.2931, 0.5889], ["Ag", "2i", 0.2974, 0.5998, 0.1397], ["Ag", "2i", 0.4003, 0.8582, 0.7046], ["Co", "1a", 0, 0, 0], ["F", "2i", 0.0184, 0.9334, 0.7054], ["F", "2i", 0.0672, 0.2847, 0.9856], ["F", "2i", 0.1626, 0.627, 0.4223], ["F", "2i", 0.2949, 0.9809, 0.0679], ["F", "2i", 0.3686, 0.5664, 0.8195], ["F", "2i", 0.4196, 0.164, 0.6125]], "relaxed_in": "r²SCAN+U (U = 2.3 eV on Co)", "starting_structure": "a calculated one from the Alexandria database"}, "ground_state": {"method": "r²SCAN+U", "program": "our DFT code", "energy_above_hull_meV_per_atom": 3, "magnetic_order": "ferrimagnetic"}, "notes_on_the_results": {"notes": ["Within 1.5 eV of the Fermi level the density of states, per eV and atom and averaged over about 0.1 eV, is highest (1.82) at the lower end of that range. Within 1.5 eV of the Fermi level it is lowest (0.000) at +1.40 eV.", "The remaining notes are on the crystal's structure and ground state.", "The crystal's relaxation began in space group R-3 with 19 atoms in the primitive cell, and didn't keep that symmetry.", "The electrons with a U may settle in several states, and this is the lowest that a search found in this cell.", "The crystal comes out as a metal with its U, which suits insulators: a U favours moments, and an order of charges or orbitals that would open a gap can be missed."]}, "run_times": {"this_property": ["Our DFT code, r²SCAN+U single point with density of states (19 atoms, 6×6×6 k-mesh, 11×11×11 k-mesh for the density of states, spin-polarised): 4.3 min on 16 vCPUs (AMD EPYC)."]}}